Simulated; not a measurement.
{"formula": "Zr5Fe4Co", "space_group": "P4/mmm", "property": "magnetocrystalline anisotropy and orbital moments", "method": {"name": "r²SCAN with spin–orbit coupling, in the projected form, by second variation, summed by tetrahedra", "program": "dft", "known_error": "On 20 ferromagnetic metals in our tests, given their measured structures and orders, it had the measured easy direction for 16 and the anisotropy constant within a factor of two for 10, but another order can reverse its sign. r²SCAN has no unique form for spins that can tilt. On 60 random magnets with small cells, in the DFT code but with smearing, older PAW data and coarser k-meshes, the spin–orbit part in its multicollinear form, which we trust less, differed from the projected form's by a median of 21%, and had the other sign for 6. In the projected form, second variation came within 10% of self-consistent runs for 56 of the 58 of those that had both."}, "notes": ["The anisotropy is for 0 K, and includes the dipolar energy. We haven't tested the orbital moments against measurements.", "The remaining notes are on the crystal's structure and ground state.", "r²SCAN puts the magnetic metals Cr, Fe and Co too low in energy beside many of their compounds, so one that has been made can seem unstable, most of all where that element is among its competing phases.", "r²SCAN can give a metal moments that are too large, or that the real one lacks, and can choose the wrong order."], "caution": "The crystal's structure or ground state is in some doubt; see the notes after the results.", "values": {"anisotropy_constant_MJ_per_m3": 0.099, "anisotropy_energy_meV_per_magnetic_atom": 0.02, "easy_axis": "b", "hard_axis": "a", "direction_is_clear_of_the_k_point_error": true, "orbital_moments_μB": {"spins along b": {"Fe1": 0.023, "Fe2": 0.023, "Co": 0.052}, "spins along c": {"Fe1": 0.023, "Fe2": 0.022, "Co": 0.052}}}, "structure": {"cell": {"a": 3.179, "c": 16.032}, "sites": [["Zr", "1a", 0, 0, 0], ["Zr", "2g", 0, 0, 0.199], ["Zr", "2g", 0, 0, 0.3979], ["Fe", "2h", 0.5, 0.5, 0.1002], ["Fe", "2h", 0.5, 0.5, 0.3005], ["Co", "1d", 0.5, 0.5, 0.5]], "relaxed_in": "r²SCAN", "starting_structure": "a calculated one from the Alexandria database"}, "ground_state": {"method": "r²SCAN", "program": "dft", "energy_above_hull_meV_per_atom": 97, "magnetic_order": "antiferromagnetic", "kind_of_order_is_decided_in_this_method": false}, "notes_on_the_results": {"notes": ["In the calculated order, spins are opposed in half of the Co–Co pairs at 3.18 Å and in half of the Fe1–Fe1 pairs at 3.18 Å. An element's sites are numbered as they come in the structure. The real crystal's pattern can be another.", "Spin–orbit coupling is added to the collinear state by second variation. In r²SCAN the spin moments within atomic spheres are Fe1 ±1.47, Fe2 ±1.47, Co ±1.45 μB. The magnetic atoms are taken to be those of Fe1, Fe2 and Co.", "The easiest direction is b. Spins along c cost 0.0200 meV per magnetic atom more, and along a, the hardest, 0.0227. The barrier between the first two is K = 0.099 MJ/m³, to within about 0.012 from the k-points and how they are summed. The order has less symmetry than the crystal, and this is for the domain whose spins are reversed by the shortest step along b and kept by that along a.", "In meV per magnetic atom, the energy along c less that along b is made of +0.0330 from spin–orbit coupling in second variation with smearing, +0.0025 from removing the smearing and −0.0156 from the dipolar fields between the atoms (without a sample's shape). Half the change in each element's spin–orbit energy is Zr +0.0455, Fe −0.0069, Co −0.0046. That splits what two elements cause together equally between them, and would add up to the first part if second order were exact.", "Orbital moments are means over a site's atoms, projected on orthogonalised (Löwdin) atomic orbitals, in second variation, and positive where parallel to the atom's spin.", "The dipolar part is summed over the spin density of the run without spin–orbit coupling. It leaves out each atom's field on itself, taking an atom to be all the points that lie nearest to it. With touching spheres as the atoms, it would be −0.0137 meV per magnetic atom, in place of −0.0156.", "In its projected form, r²SCAN sees the spin density only along the direction that is being tested, so a tilt of the spins away from that direction has no exchange field.", "The finest k-mesh has 960 points. The directions' energies are summed on it by tetrahedra, which have no smearing but converge more slowly with the k-mesh. The density, the spin and orbital moments and the elements' shares have a Gaussian smearing of 0.1 eV. The PAW data and the cutoff, of 561 eV, are the defaults of the DFT code.", "The remaining notes are on the crystal's structure and ground state.", "The magnetic order is undecided, since the lowest states are too close to rank with confidence.", "In its magnetic order, a distortion strains the crystal by up to 0.9%, which is averaged out in the structure that is given."]}, "run_times": {"this_property": ["r²SCAN single point (20 atoms, 120 k-points, spin-polarised): 37 s on 8 vCPUs (Intel Xeon).", "NumPy and SciPy, dipolar sum over the spin density: 10 s on 8 vCPUs (Intel Xeon).", "r²SCAN single point with force-theorem magnetic anisotropy, continued from the converged state (20 atoms, 120 k-points, 960-point k-mesh for the non-self-consistent bands, spin-polarised): 5.3 min on 8 vCPUs (Intel Xeon).", "Together these used 49 vCPU-minutes."]}}